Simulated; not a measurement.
{"formula": "SrRuSbO6", "space_group": "P-31m", "property": "random alloy", "of": {"alloy": "Sr(Ru1-xSbx)2O6", "x": 0.5}, "method": {"name": "r²SCAN on a special quasirandom cell of 72 atoms, at 0 K and without the entropy of mixing; the gap is HSE06's without spin–orbit coupling, from that cell's highest filled level to its lowest empty one", "program": "The DFT code, and icet 4.0 for the arrangement", "known_error": "In our one test on a magnet of a 4d or 5d metal HSE06's gap was about 2 eV wider than the measured one, and in 44 magnetic insulators of 3d metals it missed by 0.7 eV on average."}, "notes": ["The gap is that of one small arrangement, whose outermost levels may lie on a few atoms, so it can differ in a larger cell.", "Without a U, r²SCAN's gap in a compound with moments on an open d shell can be several times too narrow, or missing.", "r²SCAN can choose the wrong magnetic order for an end member, or give one to a crystal that really has none.", "Spin–orbit coupling is left out, though it is strong on Ru, and can change or remove the moments, and with them the order and any gap.", "The distances are means over each shared site's 6 nearest atoms.", "The formation energy is relative to fcc Sr (ferromagnetic in r²SCAN, unlike the real metal; the moments lower that metal by about 8 meV per Sr atom), hcp Ru, rhombohedral Sb and O₂ molecules."], "values": {"band_gap_eV": 2.36, "mixing_energy_meV_per_atom": 11.0, "interaction_parameter_eV_per_shared_site": 0.199, "formation_energy_eV_per_atom": -1.862, "net_spin_moment_μB_per_atom": 0.0, "mean_sizes_of_spin_moments_in_atomic_spheres_μB": {"Ru": 1.48, "O": 0.05}, "density_g_per_cm3": 5.29, "volume_Å3_per_atom": 14.18, "volume_above_vegards_law_percent": 0.3, "mean_nearest_neighbour_distances_Å": {"Ru–O": 1.95, "Sb–O": 1.99}}, "structure": {"cell": {"a": 5.249, "c": 5.35}, "sites": [["Sr", "1a", 0, 0, 0], [{"Ru": 0.5, "Sb": 0.5}, "2d", "1/3", "2/3", 0.5], ["O", "6k", 0.3772, 0, 0.2975]], "relaxed_in": "r²SCAN", "starting_structure": "one between the relaxed SrRu2O6 and SrSb2O6, both begun in the structure of SrRu2O6, which is a calculated one from the Materials Project"}, "ground_state": {"method": "r²SCAN", "program": "dft", "energy_above_hull_meV_per_atom": 11}, "notes_on_the_results": {"notes": ["The cell's spins were started in the antiferromagnetic order that was found for SrRu2O6. No other start was tried, so a lower state may exist, and a real alloy's spins may be disordered. The mixing energy is taken from each end member's own lowest state, which for SrSb2O6 has no moments.", "The search for the arrangement kept half of the Sb atoms on the sites of each direction of spin, as a random alloy has them on average. The cell is partly ordered, since its pairs' correlations miss a random alloy's by up to 0.33, so its mixing energy may differ from a random alloy's.", "The structure is the supercell's average, in SrRu2O6's symmetry, and the atoms lie up to 0.06 Å from its sites. A learned potential took the relaxation's first steps, and DFT finished it."]}, "run_times": {"this_property": ["r²SCAN single point, 13 runs: from 5 s (9 atoms, 81 k-points, spin-polarised) to 8.9 min (36 atoms, 84 k-points, spin-polarised) on 4 vCPUs, summing to 11 min.", "r²SCAN single point, 3 runs (spin-polarised): from 8 s (18 atoms, 96 k-points, light settings) to 2.6 min (72 atoms, 48 k-points) on 16 vCPUs, summing to 2.9 min.", "r²SCAN relaxation, 2 runs (spin-polarised): 9 s (9 atoms, 392 k-points, 7 steps) and 17 min (72 atoms, 18 k-points, 5 steps) on 16 vCPUs.", "r²SCAN relaxation, 3 runs: from 13 s (9 atoms, 392 k-points, 6 steps) to 27 s (18 atoms, 48 k-points, spin-polarised, 6 steps) on 4 vCPUs (Intel Xeon), summing to 59 s.", "r²SCAN single point with band energies, 3 runs (18 atoms, 196 k-points, spin-polarised): from 30 s (bands at 16 k-points) to 36 s (bands at 36 k-points) on 4 vCPUs (Intel Xeon), summing to 97 s.", "r²SCAN single point with band energies, 2 runs (36 atoms, 84 k-points, spin-polarised): 4.5 min (bands at 25 k-points) and 8.8 min (bands at 95 k-points) on 16 vCPUs (Intel Xeon).", "The learned potential PET-MAD, first guess at the structure, which DFT may not use (9 atoms): 13 s on 4 vCPUs (AMD EPYC).", "r²SCAN single point, 2 runs (9 atoms): 7 s (7×7×7 k-mesh) and 8 s (81 k-points, spin-polarised) on 4 vCPUs (AMD EPYC).", "r²SCAN relaxation (9 atoms, 81 k-points, 6 steps): 11 s on 4 vCPUs (AMD EPYC).", "r²SCAN single point with band energies, 3 runs (9 atoms, 81 k-points): from 6 s (bands at 21 k-points) to 10 s (bands at 66 k-points) on 4 vCPUs (AMD EPYC), summing to 23 s.", "The learned potential PET-OMat, relaxations of the shaken end members, with the choice of their supercell (72 atoms): 52 s on 4 vCPUs (AMD EPYC).", "icet and the learned potential PET-OMat, search for a special quasirandom structure, and its relaxation to start DFT from, 2 runs (72 atoms): 52 to 59 s each on 4 vCPUs (AMD EPYC).", "HSE06 single point with band energies (36 atoms, 16 k-points, bands at 1 k-point, spin-polarised): 2.6 min on 32 vCPUs (Intel Xeon).", "Together these used 12 vCPU-hours.", "Its runs, timed or not, include those on its pure end members."]}}